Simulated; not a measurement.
{"formula": "Mn8Si", "space_group": "Fmm2", "property": "orbital make-up of the electronic states", "method": {"name": "r²SCAN, with Löwdin's projections of the states", "program": "our DFT code", "known_error": "In our tests on 61 crystals, our DFT code and VASP agreed within 0.05 eV on a centre and 1 point on a share nine times in ten, but another choice of orbitals often changes a share by 10 to 60% of itself, and typically moves a centre by 0.1 eV, or by 0.3 for an early metal's d and 0.7 for a metal's p."}, "notes": ["Our DFT code projects the states on free atoms' orbitals, made orthogonal by Löwdin's method, and our own script averages over energy, so counts and shares are approximate.", "A shell's centre is the mean energy of the middle 80% of its filled states, over all its element's atoms, and its marks are the means around their 10% and 90% points. Its count includes its share of the bonds, so a formally empty shell has one too.", "Energies are from the Fermi level, and states are counted down to −12 eV, or −17 for Si 3p. A shell may have gaps between its marks, so its centre is a mean and needn't be a level. Weight in a distant band can pull a mark far out, and the centre too.", "Densities of states are of both spins, and are converged to about 5%, except beside narrow peaks and in dips. Those at the Fermi level are averaged over about 0.1 eV, so beside a steep edge they take in its tail.", "The rest of the states lies in shells that aren't named, such as most elements' outer s, or in no orbital, as between the atoms. Most metals' empty p shells aren't projected on, so their neighbours' counts and shares take in part of that weight.", "The remaining notes are on the crystal's structure and ground state.", "A non-collinear magnetic order, of which none was calculated, may be lower.", "r²SCAN can give a metal moments that are too large, or that the real one lacks, and can choose the wrong order.", "r²SCAN's large moments on Mn made several metals' volumes over 5% too large in our tests."], "values": {"filled_shells": {"Mn 3d": {"electrons_per_atom": 5.7, "centre_eV": -2.85, "lower_mark_eV": -4.5, "upper_mark_eV": -0.9}, "Si 3p": {"electrons_per_atom": 3.5, "centre_eV": -4.04, "lower_mark_eV": -6.3, "upper_mark_eV": -1.2}}, "states_at_the_fermi_level_per_eV_per_atom": 0.65, "mean_states_per_eV_per_atom_in_ranges_from_the_fermi_level": {"−1.5 to 0 eV": 0.78, "−0.3 to 0 eV": 0.68, "0 to 0.3 eV": 0.66, "0 to 1.5 eV": 0.89}, "shares_at_the_fermi_level_percent": {"Mn 3d": 76, "Si 3p": 5, "the rest": 19}, "states_at_the_fermi_level_per_eV_per_atom_of_its_element": {"Mn 3d": 0.55, "Si 3p": 0.29}}, "structure": {"cell": {"a": 3.857, "b": 11.646, "c": 10.815}, "sites": [["Mn", "4a", 0, 0, 0], ["Mn", "4a", 0, 0, 0.3303], ["Mn", "8c", 0, 0.163, 0.1619], ["Mn", "8c", 0, 0.1661, 0.5], ["Mn", "8c", 0, 0.1666, 0.8291], ["Si", "4a", 0, 0, 0.6749]], "relaxed_in": "r²SCAN", "starting_structure": "a calculated one from the Alexandria database"}, "ground_state": {"method": "r²SCAN", "program": "our DFT code", "energy_above_hull_meV_per_atom": 52, "magnetic_order": "ferrimagnetic"}, "notes_on_the_results": {"notes": ["Within 1.5 eV of the Fermi level the density of states, per eV and atom and averaged over about 0.1 eV, is highest (1.09) at +0.95 eV. Within 1.5 eV of the Fermi level it is lowest (0.65) at +0.05 eV.", "The remaining notes are on the crystal's structure and ground state.", "The crystal's relaxation began in space group I4/mmm with 9 atoms in the primitive cell, and didn't keep that symmetry."]}, "run_times": {"this_property": ["Our DFT code, r²SCAN single point with density of states (9 atoms, 10×10×10 k-mesh, 19×19×19 k-mesh for the density of states, spin-polarised): 3.3 min on 16 vCPUs (AMD EPYC)."]}}